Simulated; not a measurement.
{"formula": "Ag4HgGe2S7", "space_group": "Cc", "property": "self-trapping of a carrier as a small polaron", "of": {"carrier": "hole"}, "method": {"name": "r²SCAN supercell at one k-point, searched from several distortions in PBEsol, with the carrier's self-interaction avoided by taking its energy from an orbital of the distorted, neutral cell and its forces from a run with a twentieth of it", "program": "VASP 6.6.1, with our DFT code for the permittivities", "known_error": "In 34 cases in oxides and halides, of which only three were free holes, it agreed with measurement on whether a carrier traps itself."}, "notes": ["Only a few of the crystal's bonds and sites were distorted, so a trap elsewhere isn't ruled out.", "The values leave out spin–orbit coupling.", "The remaining notes are on the crystal's structure and ground state.", "r²SCAN puts Cu's and Ag's filled d levels too high, so such a compound's gap is typically 0.6 to 1.1 eV too narrow, and can close."], "structure": {"cell": {"a": 17.621, "b": 6.818, "c": 10.585, "beta": 92.79}, "sites": [["Ag", "4a", 0, 0.1067, 0], ["Ag", "4a", 0.0644, 0.2815, 0.3645], ["Ag", "4a", 0.2144, 0.3136, 0.0716], ["Ag", "4a", 0.2775, 0.1711, 0.4555], ["Hg", "4a", 0.4293, 0.1648, 0.186], ["Ge", "4a", 0.1385, 0.179, 0.7119], ["Ge", "4a", 0.3487, 0.3291, 0.7844], ["S", "4a", 0.0495, 0.3299, 0.8215], ["S", "4a", 0.1074, 0.1254, 0.1683], ["S", "4a", 0.1638, 0.3384, 0.5404], ["S", "4a", 0.2439, 0.1703, 0.8556], ["S", "4a", 0.3147, 0.3594, 0.2522], ["S", "4a", 0.3902, 0.1855, 0.6122], ["S", "4a", 0.4342, 0.2882, 0.9418]], "relaxed_in": "r²SCAN", "starting_structure": "a calculated one from the Materials Project"}, "values": {"trapping_energy_eV": 0.0}, "ground_state": {"method": "r²SCAN", "program": "our DFT code", "energy_above_hull_meV_per_atom": 3, "magnetic_order": "none"}, "notes_on_the_results": {"notes": ["The supercell has 84 atoms, and its images lie 10.6 Å apart. In that cell, at one mean-value k-point, away from Γ, VASP relaxed six starting distortions with PBEsol, in which none bound the hole, and then the likeliest of them with r²SCAN. In r²SCAN, at that k-point, the undistorted cell's highest filled orbital is 50% on Ag and 48% on S, counting only what lies within spheres about the atoms.", "No self-trapped hole was found. From the likeliest starting structure it spread too far to count as localised in both functionals, even when the forces that it exerts on the atoms were artificially increased. So the trapping energy is given as 0. A large polaron, wider than the cell, isn't ruled out.", "A starting distortion around a single atom was calculated for S and Ag, and for no other element. A lower state may have been missed, since the starting structures covered two of the seven sites of S and two of the four sites of Ag."]}, "run_times": {"this_property": ["Our DFT code, r²SCAN DFPT Γ-point phonons, permittivity and Born charges with their ground state (28 atoms, 45 k-points, 144-point k-mesh for the density and further k-points of its own for the field's response): 14 min on 16 vCPUs (AMD EPYC).", "Our DFT code, r²SCAN DFPT Γ-point phonons with their ground state (28 atoms, 162 k-points): 23 min on 16 vCPUs (AMD EPYC).", "pydefect, finite-size charge corrections, 2 runs: 2 to 4 s each on 4 vCPUs (AMD EPYC)."]}}